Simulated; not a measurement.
{"formula": "Rb4Ge(P2S6)2", "space_group": "C2/c", "property": "relaxed structure and ground state", "method": {"name": "AM05", "program": "VASP 6.6.1", "in_general": "The crystal is relaxed with density functional theory in VASP, a plane-wave PAW code, using AM05, a GGA functional, with spin. DFT starts from a learned potential's guess (PET-MAD or PET-OMat) where that lies near the starting structure, and from the starting structure too where the guess goes far. A few collinear magnetic orders are tried wherever a moment survives, and the relaxation keeps the starting symmetry unless such an order lowers it. All this is at 0 K, for perfectly ordered crystals, without zero-point energy, spin–orbit coupling, a Hubbard U or long-range dispersion forces. VASP gives the energies, forces and stresses, and our own optimiser moves the atoms and the cell, with the stress corrected for the finite cutoff."}, "values": {"volume_Å3_per_atom": 30.46, "density_g_per_cm3": 2.4, "band_gap_eV": 2.3, "least_direct_gap_eV": 2.34, "magnetic_order": "none"}, "structure": {"cell": {"a": 12.904, "b": 8.406, "c": 24.142, "beta": 102.34}, "sites": [["Rb", "8f", 0.0995, 0.0655, 0.1784], ["Rb", "8f", 0.19, 0.4851, 0.5459], ["Ge", "4e", 0, 0.526, 0.25], ["P", "8f", 0.0948, 0.3066, 0.871], ["P", "8f", 0.1411, 0.4338, 0.3828], ["S", "8f", 0.0374, 0.3164, 0.4167], ["S", "8f", 0.0589, 0.3411, 0.6833], ["S", "8f", 0.0711, 0.2213, 0.9432], ["S", "8f", 0.1342, 0.372, 0.2945], ["S", "8f", 0.1892, 0.1908, 0.8296], ["S", "8f", 0.2078, 0.0816, 0.5782]], "relaxed_in": "AM05", "starting_structure": "a measured one from the Crystallography Open Database", "before_relaxation": {"space_group": "C2/c", "cell": {"a": 12.322, "b": 8.046, "c": 23.574, "beta": 100.62}, "sites": [["Rb", "8f", 0.0935, 0.0725, 0.1861], ["Rb", "8f", 0.1882, 0.4802, 0.5482], ["Ge", "4e", 0, 0.5259, 0.25], ["P", "8f", 0.0905, 0.2996, 0.8719], ["P", "8f", 0.146, 0.4361, 0.3837], ["S", "8f", 0.0431, 0.303, 0.4194], ["S", "8f", 0.0674, 0.343, 0.6817], ["S", "8f", 0.0683, 0.2154, 0.9465], ["S", "8f", 0.1393, 0.3682, 0.2941], ["S", "8f", 0.1826, 0.1726, 0.8266], ["S", "8f", 0.1983, 0.0642, 0.5784]]}}, "measured": ["Measured at an unlisted temperature: a = 12.322 Å, b = 8.046 Å, c = 23.574 Å and β = 100.62° (Morris et al., Journal of the American Chemical Society, 2012; COD 4119039). The relaxed volume is 11.4% larger. In the measured cell, the relaxed fractional coordinates put every atom within 0.22 Å of its measured place."], "notes_on_the_results": {"notes": ["Relaxed Rb₄Ge(P₂S₆)₂: space group C2/c, 42 atoms in the primitive cell, 30.46 Å³ per atom, 2.40 g/cm³", "Neighbours: Rb1 and Rb2 have 10 S at 3.28 to 4.27 Å [2 more S at 4.99 to 5.07 Å]. Ge has 4 S (2 at 2.22 and 2 at 2.24 Å) [GeS₄ tetrahedron, angles 107 to 120°]. P1 and P2 have 3 S at 1.97 to 2.18 Å and 1 P at 2.26 Å. S1 and S6 have 1 P at 1.98 Å and 3 Rb at 3.28 to 3.65 Å. S2 has 1 P at 2.15 Å, 1 Ge at 2.22 Å (P–S–Ge 95°) and 1 Rb at 3.46 Å. S3 has 1 P at 1.97 Å and 4 Rb (2 at 3.60 to 3.63 and 2 at 4.06 to 4.09 Å). S4 has 1 P at 2.18 Å, 1 Ge at 2.24 Å (P–S–Ge 101°) and 3 Rb (1 at 3.73, 1 at 3.76 and 1 at 4.12 Å). S5 has 1 P at 1.99 Å and 2 Rb at 3.45 and 3.53 Å. The shortest Rb–P distance is 3.88 Å.", "Elemental S couldn't be calculated in AM05, so there is no formation energy.", "Magnetism: no moments survive from a start with parallel spins.", "Band gap (AM05): 2.30 eV, indirect, from a point near k = (0.47, 0.02, −0.54) to Γ. At their nearest, the two edges' k-points lie 0.25 Å⁻¹ apart. The least direct gap is 2.34 eV, at Γ. Here k is in the reciprocal axes of the conventional cell."]}, "run_times": {"this_calculation": ["The learned potential PET-MAD, first guess at the structure, which DFT may not use (42 atoms): 11 s on 4 vCPUs (Intel Xeon).", "VASP, AM05 single point, 2 runs (42 atoms): 3.8 min (16 k-points) and 13 min (9 k-points, spin-polarised, light settings) on 32 vCPUs (AMD EPYC).", "The learned potential PET-OMat, finite-difference Hessian to precondition DFT's relaxation (42 atoms): 11 s on 4 vCPUs (Intel Xeon).", "VASP, AM05 relaxation (42 atoms, 9 k-points, 6 steps): 11 min on 32 vCPUs (AMD EPYC).", "VASP, AM05 single point with band energies (42 atoms, 9 k-points, bands at 89 k-points): 26 min on 32 vCPUs (AMD EPYC).", "Together these used 29 vCPU-hours."]}}